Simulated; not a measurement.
{"formula": "ZrGeTe", "space_group": "P4/nmm", "property": "electron–phonon coupling and superconductivity", "method": {"name": "Harmonic phonons and their coupling to the electrons by linear response in r²SCAN, without spin–orbit coupling, and then the isotropic Eliashberg equations, with an assumed μ* of 0.13, the conventional value (arXiv:cond-mat/9604124), which we take at the phonons' root mean square energy", "program": "dft", "known_error": "In our tests on 39 superconductors it gave 0.3 to 5.5 times the measured transition temperature, and typically 1.3 times, on 20 its λ was typically 1.5 times the value inferred from experiment, and a few metals that hardly superconduct, or don't, got transitions of up to 12 K."}, "notes": ["The mesh of phonons stands for a supercell 15 Å wide. The electrons' smearing of 0.4 eV, with which the phonons were calculated, can hide a weak charge-density wave. For the sums over the Fermi surface, the phonons and their coupling were interpolated onto a much denser mesh.", "A transition temperature of zero means that none was found down to 0.1 K."], "caution": "The crystal's structure or ground state is in some doubt; see the notes after the results.", "values": {"electron_phonon_coupling_lambda": 0.19, "lambda_by_the_element_that_moves": {"Zr": 0.07, "Ge": 0.07, "Te": 0.05}, "three_lowest_branches_share_of_lambda_percent": 18, "most_strongly_coupled_share_of_the_zone_that_gives_half_of_lambda_percent": 31, "superconducting_temperature_K": 0.0, "superconducting_temperature_at_other_mu_star_K": {"0.10": 0, "0.16": 0}, "superconducting_temperature_anisotropic_K": 0.0, "sommerfeld_coefficient_with_phonon_enhancement_mJ_per_K2_per_mol_of_formula_units": 1.8, "states_of_both_spins_at_fermi_level_per_eV_per_atom": 0.21, "plasma_energy_eV": 3.4, "root_mean_square_fermi_speed_1e6_m_per_s": 0.72, "coupling_weighted_logarithmic_mean_phonon_energy_meV": 16, "coupling_weighted_root_mean_square_phonon_energy_meV": 21, "lambda_times_mean_square_phonon_energy_meV2": 81, "phonon_energy_below_which_half_of_lambda_lies_meV": 22, "highest_phonon_energy_meV": 31}, "structure": {"origin_choice": 2, "cell": {"a": 3.764, "c": 10.11}, "sites": [["Zr", "2c", 0.25, 0.25, 0.2137], ["Ge", "2a", 0.75, 0.25, 0], ["Te", "2c", 0.25, 0.25, 0.6562]], "relaxed_in": "r²SCAN", "starting_structure": "a measured one from the Crystallography Open Database"}, "measured": ["The measured resistivity is 50 μΩ cm, in the basal plane, 12 μΩ cm of it residual, at room temperature, by four-point measurement, on a single crystal (Hosen et al., arXiv:1711.08011, 2017).", "A measured resistivity includes scattering by defects, and in a magnet by spins."], "ground_state": {"method": "r²SCAN", "program": "dft", "energy_above_hull_meV_per_atom": 0, "magnetic_order": "none"}, "notes_on_the_results": {"notes": ["With an eighth of the points on the mesh for the Fermi surface, λ comes out 3% lower. The full mesh's density of states is within 3% of the converged one. There were 3 runs, in which the phonons' mesh, the k-points and the Fermi surface's mesh stood for supercells of the following widths. At 11, 34 and 90 Å, the Fermi surface wasn't well resolved, and λ was 0.20. At 11, 34 and 135 Å, some phonons came out imaginary between the calculated wavevectors, and λ was 0.19. The run at 15, 29 and 117 Å gave this result. Since another run had very soft or imaginary phonons, the crystal may be nearly unstable, and the result is rougher than usual. At q = (0.5, 0, 0.5) and q = (0.5, 0.5, 0.5) in the reciprocal axes of the cell that is given, where a distortion would double the primitive cell, the phonons are merely interpolated, so an instability there could be missed.", "The remaining notes are on the crystal's structure and ground state.", "The crystal's relaxation moved far from the starting structure.", "Its volume ends 11% larger and its cell's c ends 18% longer than in the measured structure from which it began, which is beyond the usual error."]}, "run_times": {"this_property": ["r²SCAN single point (6 atoms, 72 k-points): 6 s on 4 vCPUs (AMD EPYC).", "r²SCAN relaxation (6 atoms, 256 k-points, 6 steps): 20 s on 4 vCPUs (AMD EPYC).", "r²SCAN relaxation (6 atoms, 588 k-points, 6 steps): 10 s on 16 vCPUs (AMD EPYC).", "r²SCAN DFPT electron–phonon coupling with its ground state, Boltzmann resistivity and Eliashberg equations, 3 runs (6 atoms): from 14 min (128 k-points, 16-point q-mesh, 8,192-point fine k- and q-mesh) to 31 min (486 k-points, 18-point q-mesh, 31,104-point fine k- and q-mesh) on 60 vCPUs (Intel Xeon), summing to 76 min.", "Together these used 76 vCPU-hours."]}}